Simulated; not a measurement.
{"formula": "InAs", "space_group": "F-43m", "property": "a dopant's or impurity's charge states, levels and formation energy", "of": {"defect": "H on As's site"}, "series": ["Guests on As's site in InAs (F-43m)", "H on As's site in different crystals"], "results": {"r²SCAN+rVV10": {"method": {"name": "r²SCAN+rVV10 supercell at one k-point, searched from several starting structures in PBEsol, corrected for its size, and set against HSE06's band edges, with the energies of the states that are stable or nearly so from a larger supercell of 128 atoms at four k-points", "program": "VASP 6.6.1 for the supercells and the alignment of the band edges, and our DFT code for the host's permittivities, gap in HSE06 and competing phases, with our own scripts for the search, the relaxations and the size correction", "known_error": "As it's run here, against 16 measured levels of s and p elements on a site (12 in Si or Ge), this method was 0.09 eV off on average, or 7% of the gap (34% at worst), where guessing mid-gap is 31% off. That passed our mark. It gave no value for 2 more. For impurities of all sorts it missed our pass mark in Ge, since it lacked over a fifth of the levels and it often mistook the change from one guest to another: 29 levels were 24% of the gap off on average, and mostly too high. The tests of the method as it's run here weren't blind: the calculation, and our rules for which values count, were refined after results on those cases had been seen, though nothing was fitted to them. Formation energies were checked only for 8 interstitial 3d metals in Si, and were 0.43 eV (16%) from measured ones on average, and mostly too low.", "formation_energies": "They are VASP's, all lowered by 0.01 eV, which is our DFT code's difference from it on single points at a charge of +2, each with its own elements. That is because VASP's PAW files here are lighter."}, "values": {"host_band_gap_in_HSE06_eV": 0.43, "stable_charges": [2, 0], "further_charges_may_be_stable": true, "transition_levels": [{"charges": "+2/0", "above_valence_band_eV": 0.33, "below_conduction_band_eV": 0.1}], "formation_energy_with_fermi_level_at_valence_band_top_eV": {"+2": 2.01, "0": 2.67, "-1": 3.62}, "growth_for_these_energies": {"favours_the_defect": "most", "chemical_potentials_from_elements_at_0_K_eV": {"H": -0.71, "As": -0.72}, "in_equilibrium_with": ["H₂ gas at 1000 K and 1 bar", "elemental In"]}}, "bader_charges": {"method": "Bader's partition of r²SCAN+rVV10's density in our DFT code, on VASP's structures and spins, in units of e. They are usually much smaller than formal charges.", "by_the_cell's_charge": {"+2": {"guest": -0.43, "atom_that_it_replaces": -0.84, "nearest_neighbours": [{"element": "In", "count": 2, "mean_charge": 0.88, "in_the_perfect_crystal": 0.84}]}, "0": {"guest": -0.42, "atom_that_it_replaces": -0.84, "nearest_neighbours": [{"element": "In", "count": 1, "mean_charge": 0.86, "in_the_perfect_crystal": 0.84}]}}}, "second_code": {"method": "Our DFT code repeated the stable states in r²SCAN+rVV10 as single points on VASP's structures and spins, with its own PAW files and its own energies of the elements. It then searched each for a lower electronic state, with the spin free and the atoms held. The structures, the band edges, any change in a larger supercell and any hydrogen-like estimate are taken from the first calculation, so those aren't checked.", "formation_energy_from_the_elements_in_mid_gap": {"dft_eV": 2.45, "difference_as_percent": -0.4}, "search_by_charge": {"+2": "It found no state more than 0.05 eV lower.", "0": "It found no state more than 0.05 eV lower."}}}, "HSE06": {"method": {"name": "HSE06 supercell at one k-point, with the atoms relaxed from where r²SCAN+rVV10 left them after a search in PBEsol, and corrected for its size, with r²SCAN+rVV10's changes of energy in a larger supercell of 128 atoms at four k-points", "program": "Our DFT code, after the semilocal runs in VASP 6.6.1, with our own scripts for the search, the relaxations and the size correction", "known_error": "As it's run here, against 18 measured levels of s and p elements on a site (13 in Si or Ge), this method was 0.08 eV off on average, or 9% of the gap (36% at worst), and mostly too high, where guessing mid-gap is 32% off. That passed our mark. For impurities of all sorts it missed our pass mark in Ge, since it lacked over a fifth of the levels and it often mistook the change from one guest to another: 30 levels were 24% of the gap off on average, and mostly too high. The tests of the method as it's run here weren't blind: the calculation, and our rules for which values count, were refined after results on those cases had been seen, though nothing was fitted to them."}, "values": {"host_band_gap_eV": 0.43, "stable_charges": null, "transition_levels": [{"charges": "+2/+1", "above_valence_band_eV": null, "below_conduction_band_eV": null}, {"charges": "+1/0", "above_valence_band_eV": null, "below_conduction_band_eV": null}]}}, "DD-RSH-CAM": {"method": {"name": "DD-RSH-CAM supercell at one k-point, with the atoms relaxed from where r²SCAN+rVV10 left them after a search in PBEsol, and corrected for its size, with r²SCAN+rVV10's changes of energy in a larger supercell of 128 atoms at four k-points", "program": "Our DFT code, after the semilocal runs in VASP 6.6.1, with our own scripts for the search, the relaxations and the size correction", "known_error": "As it's run here, against 16 measured levels of s and p elements on a site (13 in Si or Ge), this method was 0.10 eV off on average, or 10% of the gap (42% at worst), and mostly too high, where guessing mid-gap is 31% off. That passed our mark. It gave no value for 2 more. For impurities of all sorts it missed our pass mark in Ge, since it lacked over a fifth of the levels and it often mistook the change from one guest to another: 30 levels were 23% of the gap off on average, and mostly too high. The tests of the method as it's run here weren't blind: the calculation, and our rules for which values count, were refined after results on those cases had been seen, though nothing was fitted to them."}, "values": {"host_band_gap_eV": 0.53, "stable_charges": null, "transition_levels": [{"charges": "+2/0", "above_valence_band_eV": null, "below_conduction_band_eV": null}]}}}, "formation_energy_from_the_elements_in_mid_gap": {"about": "The guest comes from its element at 0 K, and any atom that it replaces returns to its own, so no compound limits their chemical potentials. The Fermi level is in the middle of HSE06's gap, and each method has its own lowest charge there. The elements have r²SCAN's structures and magnetic orders in each method, but for weak moments and moves worth under 0.05 eV, and any change that r²SCAN found in a larger supercell is added in each. Unless it's noted otherwise, the r²SCAN and rev-vdW-DF2 values are VASP's, shifted by our DFT code's difference from it on single points in r²SCAN. The HSE06 value comes from the same code and supercells as its levels, with no dispersion forces. The rev-vdW-DF2 value comes from single points in VASP on r²SCAN's structures and spins, at each charge within 0.5 eV of the lowest in r²SCAN. HSE06's and rev-vdW-DF2's formation energies haven't been checked against measurements.", "r²SCAN+rVV10": {"program": "VASP, shifted towards our DFT code", "charge": 2, "energy_eV": 2.45}, "HSE06": {"no_value": "It isn't settled in this method."}, "rev-vdW-DF2": {"program": "VASP, shifted towards our DFT code", "charge": 2, "energy_eV": 2.1}, "agreement": {"on_the_sign": "they agree", "spread_eV": 0.35, "spread_as_percent_of_the_mean_size": 15}}, "explaining_quantities": {"about": "These are for the first supercell, and the charges that came out stable, except those whose energy is only an estimate. Each functional relaxes from the last one's structure, and stops once it's predicted to gain under 8 meV more (16 in r²SCAN, after its first step), so distances may be a few hundredths of an Å off its own minimum, or still the last one's. One k-point can split bonds that should be equal, by as much as 6% for a soft centre in a narrow gap, and so a splitting of that size doesn't show a real distortion. A guest's move off its site may be false too. Orbitals are Kohn–Sham ones at the supercell's one k-point, which misses the band edges, and count from that functional's own valence-band top with no correction for the cell's charge, so they aren't transition levels. The nearest atoms needn't all be bonded.", "host_band_edges_on_r²SCAN+rVV10's_structure_with_the_mean_potentials_aligned": {"r²SCAN+rVV10": {"valence_band_top_eV": 0.0, "conduction_band_bottom_eV": 0.13}, "HSE06": {"valence_band_top_eV": -0.16, "conduction_band_bottom_eV": 0.26}}, "host_static_permittivity_in_HSE06_principal_values": [14.7, 14.7, 14.7], "r²SCAN+rVV10": {"moments_and_shares": "within VASP's atomic spheres", "nearest_atoms_of_the_replaced_atom_Å": {"In": [2.63, 2.63, 2.64, 2.64]}, "by_charge": {"+2": {"no_atom_moved_in_this_functional": true, "nearest_atoms_Å": {"In": [2.06, 2.11], "As": [3.68, 3.68]}, "guest_off_its_site_Å": 0.96, "largest_move_of_a_host_atom_Å": 0.55, "the_cell's_moment_μB": 0, "highest_filled_orbital": {"eV": -0.24, "percent_on_the_guest": 0}, "lowest_empty_orbital": {"eV": 1.24, "percent_on_the_guest": 2}}, "0": {"nearest_atoms_Å": {"In": [3.12, 3.41]}, "largest_move_of_a_host_atom_Å": 0.61, "the_cell's_moment_μB": 0, "highest_filled_orbital": {"eV": -0.15, "percent_on_the_guest": 0}, "lowest_empty_orbital": {"eV": 1.12, "percent_on_the_guest": 0}}}}, "HSE06": {"moments_and_shares": "Hirshfeld's and Voronoi's, in our DFT code", "nearest_atoms_of_the_replaced_atom_Å": {"In": [2.63, 2.63, 2.64, 2.64]}, "by_charge": {"+2": {"is_settled": false, "nearest_atoms_Å": {"In": [2.08, 2.13], "As": [3.67, 3.68]}, "guest_off_its_site_Å": 0.98, "largest_move_of_a_host_atom_Å": 0.57, "the_cell's_moment_μB": 0, "highest_filled_orbital": {"eV": -0.31, "percent_on_the_guest": 0}, "lowest_empty_orbital": {"eV": 1.68, "percent_on_the_guest": 5}}}}, "DD-RSH-CAM": {"moments_and_shares": "Hirshfeld's and Voronoi's, in our DFT code", "nearest_atoms_of_the_replaced_atom_Å": {"In": [2.63, 2.63, 2.64, 2.64]}, "by_charge": {"+2": {"is_settled": false, "nearest_atoms_Å": {"In": [2.06, 2.11], "As": [3.67, 3.68]}, "guest_off_its_site_Å": 0.96, "largest_move_of_a_host_atom_Å": 0.54, "the_cell's_moment_μB": 0, "highest_filled_orbital": {"eV": -0.29, "percent_on_the_guest": 0}, "lowest_empty_orbital": {"eV": 1.68, "percent_on_the_guest": 7}}, "0": {"is_settled": false, "nearest_atoms_Å": {"In": [3.08, 3.38]}, "largest_move_of_a_host_atom_Å": 0.62, "the_cell's_moment_μB": 0, "highest_filled_orbital": {"eV": -0.18, "percent_on_the_guest": 2}, "lowest_empty_orbital": {"eV": 1.51, "percent_on_the_guest": 6}}}}}, "structure": {"host": {"relaxed_in": "r²SCAN+rVV10", "relaxed_by": "our DFT code", "cell": {"a": 6.082}, "sites": [["In", "4a", 0, 0, 0], ["As", "4c", 0.25, 0.25, 0.25]], "starting_structure": "a measured one from the Crystallography Open Database"}, "defect_in_r²SCAN+rVV10": {"supercell_vectors_Å": [[9.123, 0.0, -9.123], [0.0, 9.123, -9.123], [9.123, 9.123, 0.0]], "the_16_nearest_atoms_from_the_guest_by_charge_Å": {"+2": [["In", 1.38, 0.65, -1.38], ["In", -1.42, 0.67, 1.41], ["As", 3.02, 2.1, 0.04], ["As", -0.06, 2.08, -3.03], ["As", 0.04, 2.1, 3.03], ["As", -3.05, 2.08, -0.06], ["In", 1.82, -2.79, 1.83], ["In", -1.86, -2.8, -1.85], ["As", 2.92, -0.91, -2.94], ["As", -2.96, -0.92, 2.94], ["In", -1.57, 3.67, -1.57], ["In", 1.56, 3.68, 1.56], ["As", 3.05, -0.88, 3.06], ["As", -3.09, -0.89, -3.09], ["In", 4.6, 0.58, 1.5], ["In", 1.49, 0.58, 4.61]], "0": [["In", -0.78, -1.27, -1.0], ["In", -0.23, 1.28, 2.09], ["In", 2.07, -0.89, 2.16], ["In", 2.6, 1.91, -1.11], ["As", -2.31, 0.18, -2.52], ["As", -2.19, -2.85, 0.6], ["As", -2.01, 3.03, 0.78], ["As", 0.81, -2.85, -2.41], ["As", 0.8, 3.21, -2.45], ["In", -3.64, 1.73, -0.85], ["As", -2.12, 0.12, 3.64], ["In", -0.71, 1.66, -3.98], ["In", -3.71, -1.36, 2.15], ["As", 3.94, 0.13, -2.46], ["As", 0.84, -2.79, 3.66], ["As", 3.75, -2.69, 0.76]]}}}, "notes": {"on all the methods": ["Charges from +2 to −4 were calculated, in a supercell of 54 atoms whose images lie 12.9 Å apart. There, at one mean-value k-point, away from Γ, VASP relaxed 87 defect structures with PBEsol, and then, with r²SCAN+rVV10, the best at each charge that the defect held. A relaxation stops, often at its first step in the second functional, once it is predicted to gain under 4 meV more in the first or 8 meV in the second (16 after its first step), and that gain is counted. One that runs out of steps may have up to 50 meV left. The size correction (after Kumagai and Oba) uses a static permittivity of 14.7, from our DFT code's perturbation theory with HSE06. Of the structures in PBEsol, 48 began from random distortions, at charges of +2, +1, 0 and −1, and one of these came to no usable end. Where PBEsol left other forms near the best there, the lowest few were relaxed in r²SCAN+rVV10 too. Last, nine in PBEsol began from the best structure of a nearby charge. That stage, with its finds carried to nearby charges, lowered the first supercell's own state by 0.08 eV at 0. Since the first supercell's size can decide between close structures, five more of them, at charges of +2 and 0, were relaxed in r²SCAN+rVV10 in a larger one too. No clearly lower state came of that.", "Only the nearest neighbours are listed, so longer bonds may be left out.", "Every value leaves out spin–orbit coupling, which in r²SCAN+rVV10 narrows the host's gap by 0.11 eV (80%).", "The host was relaxed with its symmetry kept. On a coarser k-mesh that both codes took, VASP's gap with the supercell's PAW files differs from our DFT code's in HSE06 by −0.006 eV (−1.5%), and in DD-RSH-CAM by −0.042 eV (−7.8%). The conduction-band bottom is set by our DFT code's gap, so depths below it from VASP's cells would change by as much against VASP's own.", "DD-RSH-CAM's share of exact exchange comes from the electronic permittivity in HSE06, since r²SCAN nearly closes the gap, and wasn't made self-consistent. Fitted to the screening in the random-phase approximation on r²SCAN's bands, its inverse range is 1.17 Å⁻¹.", "Spin–orbit coupling closes the host's gap in r²SCAN, or nearly does, and may invert its bands, so that gap's change may understate how far the edges move.", "The search can still miss a lower structure. In 91 settled defects of a random sample, twelve further random starting structures at each charge that they held lowered the least energy at some Fermi level by over 0.1 eV in 11, in r²SCAN's first supercell. The median of those falls was 0.4 eV (17% of the gap), and the largest 1.9 eV. Counting unstable charges too, 27 of 424 states fell by over 0.1 eV. This record's values include no such further random structures.", "At a charge of 0, the stage with random starts replaced the search's earlier state, for a gain of under 0.5 eV. That earlier state may not have gone on to any larger supercell or hybrid, where it could be the lower. ", "To scale any error here, 0.1 eV is 23% of this crystal's gap in HSE06. The tests and other runs of ours that the methods' notes cite mostly used earlier builds of the programs."], "on r²SCAN+rVV10": ["Aligned by the mean electrostatic potential, HSE06's valence-band top lies 0.16 eV below r²SCAN+rVV10's, and its conduction-band bottom 0.14 eV above r²SCAN+rVV10's, whose gap is 0.13 eV with the supercell's settings. Unless it is said below, a deep level stays put while those edges move, so its depth changes by that edge's shift.", "With r²SCAN+rVV10, VASP also relaxed the states that are stable or nearly so in a larger supercell, of 128 atoms whose images lie 17.2 Å apart, and corrected them likewise. That changed their energies by +0.04 eV at +2, +0.13 eV at +1 and +0.10 eV at 0. In that cell they and the perfect crystal were last relaxed with four k-points in place of one, which by itself changed their energies by up to 0.07 eV. The results include those changes, while the structures are the first cell's. Any other charge takes the change of the nearest one that was repeated. Counting from the valence-band top, the first cell alone gave (+2/0) unsettled at 0.30 eV.", "The level (+2/0) is where those two charges cross, but the charge +1 may be stable between them, since no sure result came of the search for a distortion that traps its electron. The charge of 0 may not be stable at all, since the state at a charge of +1 may lie lower.", "At a charge of +2, it has 2 In at 2.06 to 2.11 Å, where As had 4 In at 2.63 Å (of which 2 In are now 3.80 to 3.84 Å away), and lies 1.0 Å off the site.", "No sure result came of the search for a distortion that traps an electron at a charge of +2, so a lower state at a charge of +1 may have been missed.", "These further numbers aren't settled. By r²SCAN+rVV10's own states, at +2, +1, 0, −1, −2, −3 and −4, (+2/+1) lies 0.15 eV inside the conduction band.", "With the Fermi level at the valence-band top, the formation energy is 4.66 eV at a charge of −2, 6.37 eV at −3 and 7.95 eV at −4. By these runs those charges are never stable, and in a larger cell the defect may not keep them.", "H₂ is taken as no richer than at 1000 K and 1 bar, and all else is at 0 K.", "The chemical potentials rest on energies at 0 K in r²SCAN+rVV10, by our DFT code, of the elements, the host and any competing phases, each relaxed within its symmetry and searched for lower magnetic states in small cells. Those phases were picked from lists of known and predicted crystals by earlier calculations and learned potentials' estimates, so one may have been missed. Unmeasured cells that seem to be only the host with a little of the guest weren't counted."], "on HSE06": ["Our DFT code then relaxed the perfect cell and seven of the defect's structures in HSE06, on the same lattice but without dispersion forces. The perfect cell's atoms hardly moved. The valence-band top is the perfect cell's highest level, moved by HSE06's step from its k-point to the true top, and the gap of 0.4 eV is HSE06's by our DFT code.", "At each structure's end our DFT code searched for a lower electronic state, with the net spin free. The atoms were held in that search, so it can miss a state that is lower only once they have moved. For the states that count it found none more than 0.03 eV lower.", "With r²SCAN+rVV10, VASP also relaxed the states that are stable or nearly so in a larger supercell, of 128 atoms whose images lie 17.2 Å apart, and corrected them likewise. That changed their energies by +0.04 eV at +2, +0.13 eV at +1 and +0.10 eV at 0. In that cell they and the perfect crystal were last relaxed with four k-points in place of one, which by itself changed their energies by up to 0.07 eV. HSE06 wasn't run in that cell, and its energies at those charges are given the same changes. Any other charge takes the change of the nearest one that was repeated.", "As the Fermi level rises through the gap, the defect's charge seems to go from +2 to +1, then 0. (+2/+1) isn't settled: at a charge of +1, no sure result came of the search for a distortion that traps its electron. (+1/0) isn't settled: at a charge of +1, no sure result came of the search for a distortion that traps its electron. It isn't known whether the defect can turn negative.", "Counting from the valence-band top, the study from r²SCAN+rVV10's energies, in the same gap, has (+2/0) unsettled at 0.33 eV.", "At a charge of +2, it has 2 In at 2.08 to 2.13 Å, where As had 4 In at 2.63 Å (of which 2 In are now 3.82 to 3.86 Å away), and lies 1.0 Å off the site.", "At a charge of 0 it can rearrange, but the best such structure that was found misses being stable by 0.06 eV where it comes nearest: it has 2 In at 1.77 to 2.49 Å, where As had 4 In at 2.63 Å (of which 2 In are now 3.11 to 3.44 Å away), and lies 1.1 Å off the site.", "The defect's own relaxation in HSE06 gained 0.01 eV at +2, 0.01 eV at +1, 0.01 eV at 0, 0.00 eV at −1, 0.01 eV at −2, 0.01 eV at −3 and 0.01 eV at −4.", "These further numbers aren't settled. By HSE06's own states, at +2, +1, 0, −1, −2, −3 and −4, the metastable (+1/0) lies 0.17 eV above the valence-band top, and (+2/+1) lies 0.30 eV inside the conduction band."], "on DD-RSH-CAM": ["Our DFT code then relaxed the perfect cell and seven of the defect's structures in DD-RSH-CAM, on the same lattice but without dispersion forces. The perfect cell's atoms hardly moved. The valence-band top is the perfect cell's highest level, moved by DD-RSH-CAM's step from its k-point to the true top, and the gap of 0.5 eV is DD-RSH-CAM's by our DFT code. DD-RSH-CAM's share of exact exchange falls from 100% at short range to 8% at long range, which is the inverse of the crystal's electronic permittivity, and is half way between at 0.4 Å.", "At each structure's end our DFT code searched for a lower electronic state, with the net spin free. The atoms were held in that search, so it can miss a state that is lower only once they have moved. For the states that count it found none more than 0.03 eV lower.", "With r²SCAN+rVV10, VASP also relaxed the states that are stable or nearly so in a larger supercell, of 128 atoms whose images lie 17.2 Å apart, and corrected them likewise. That changed their energies by +0.04 eV at +2, +0.13 eV at +1 and +0.10 eV at 0. In that cell they and the perfect crystal were last relaxed with four k-points in place of one, which by itself changed their energies by up to 0.07 eV. DD-RSH-CAM wasn't run in that cell, and its energies at those charges are given the same changes. Any other charge takes the change of the nearest one that was repeated.", "As the Fermi level rises through the gap, the defect's charge seems to go from +2 to 0. (+2/0) isn't settled: at a charge of +1, no sure result came of the search for a distortion that traps its electron. Whatever that state's energy, the charges +2 and 0 cross 0.42 eV above the valence-band top and 0.12 eV below the conduction-band bottom. The charge of 0 may not be stable at all, since the state at a charge of +1 may lie lower. No negative state was found to be stable in the gap.", "Counting from the valence-band top, the study from r²SCAN+rVV10's energies, in HSE06's gap of 0.4 eV, has (+2/0) unsettled at 0.33 eV.", "At a charge of +2, it has 2 In at 2.06 to 2.11 Å, where As had 4 In at 2.63 Å (of which 2 In are now 3.79 to 3.82 Å away), and lies 1.0 Å off the site.", "The defect's own relaxation in DD-RSH-CAM gained 0.01 eV at +2, 0.00 eV at +1, 0.01 eV at 0, 0.01 eV at −1, 0.01 eV at −2, 0.02 eV at −3 and 0.01 eV at −4.", "No sure result came of the search for a distortion that traps an electron at a charge of +2, so a lower state at a charge of +1 may have been missed.", "These further numbers aren't settled. By DD-RSH-CAM's own states, at +2, +1, 0, −1, −2, −3 and −4, (+2/+1) lies 0.15 eV inside the conduction band."]}, "run_times": ["HSE06 single point, with a search for lower states, in our DFT code (54 atoms): 482 s on 8 vCPUs (AMD EPYC).", "HSE06 relaxation, with a search for lower states, in our DFT code (54 atoms): 14 s on one H200.", "HSE06 band edges of the host in our DFT code (2 atoms): 7 s on 16 vCPUs (AMD EPYC).", "HSE06 relaxation, with a search for lower states, in our DFT code, 7 runs (54 atoms): 777 to 2,950 s each on 8 vCPUs (AMD EPYC, Intel Xeon).", "DD-RSH-CAM single point, with a search for lower states, in our DFT code (54 atoms): 24 s on one H200.", "DD-RSH-CAM relaxation, with a search for lower states, in our DFT code (54 atoms): 15 s on one H200.", "DD-RSH-CAM band edges of the host in our DFT code (2 atoms): 28 s on 16 vCPUs (Intel Xeon).", "DD-RSH-CAM relaxation, with a search for lower states, in our DFT code, 7 runs (54 atoms): 1,336 to 2,456 s each on 8 vCPUs (AMD EPYC, Intel Xeon).", "HSE06 single point of a reference in our DFT code, 2 runs (2 atoms): 5 to 65 s each on 8 vCPUs (AMD EPYC).", "r²SCAN+rVV10 single point, with a search for lower states, in our DFT code, 3 runs (54 atoms): 95 to 193 s each on 8 vCPUs (Intel Xeon).", "r²SCAN+rVV10 single point of a reference in our DFT code, 2 runs (2 atoms): 4 to 17 s each on 8 vCPUs (AMD EPYC, Intel Xeon)."]}